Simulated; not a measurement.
{"formula": "Sn3N4", "space_group": "Fd-3m", "property": "the elastic constants, and the bulk, shear and Young's moduli", "method": {"name": "small strains, starting from the crystal as relaxed in r²SCAN+D4", "program": "our DFT code", "run_in": "r²SCAN+D4", "as_run": ["Our DFT code strained the relaxed crystal, in r²SCAN+D4."], "in_general": "The cell is strained slightly along each independent direction, its atoms are relaxed, and the elastic constants are read from the stresses, in the ground state's own method and magnetic order. The moduli are Hill's means for a dense polycrystal at 0 K. They say how a perfect crystal gives at first, and nothing of when it yields or breaks. Our DFT code, VASP or ABINIT gives the forces and stresses, and our own scripts fit the constants to them. Outside our DFT code they also relax the atoms, and they correct VASP's stress for its cutoff."}, "notes": ["Our DFT code strained the relaxed crystal, in r²SCAN+D4."], "structure": {"origin_choice": 2, "cell": {"a": 9.013}, "sites": [["Sn", "8a", 0.125, 0.125, 0.125], ["Sn", "16d", 0.5, 0.5, 0.5], ["N", "32e", 0.2589, 0.2589, 0.2589]], "relaxed_in": "r²SCAN+D4", "starting_structure": "a calculated one from the Materials Project"}, "values": {"bulk_modulus_in_GPa": 192, "shear_modulus_in_GPa": 109, "Young's_modulus_in_GPa": 274}, "notes_on_the_results": {"notes": ["Elastic constants in GPa (atoms relaxed under strains of about 1%): C₁₁ = 288, C₁₂ = 144, C₄₄ = 143.", "A polycrystal, by Hill's mean: bulk modulus 192 GPa, shear modulus 109 GPa, Young's modulus 274 GPa, Poisson's ratio 0.26.", "A scan of these strained cells with the program dftd4 found no sharp step in D4."]}, "run_times": {"this_calculation": ["Our DFT code, r²SCAN+D4 relaxation in a fixed cell for the elastic constants, 3 runs (14 atoms, 7×7×7 k-mesh): from 4 s (1 step) to 26 s (3 steps) on 16 vCPUs, summing to 39 s.", "dftd4, D4 dispersion coefficients under strain (14 atoms): 1 s on 4 vCPUs (AMD EPYC).", "Together these used 10 vCPU-minutes."]}}